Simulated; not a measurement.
{"formula": "LaMgAuTe3", "space_group": "P2_1/m", "property": "relaxed structure and formation energy", "method": {"name": "r²SCAN+rVV10", "program": "dft"}, "notes": ["The values with spin–orbit coupling rest on a further run, with no atom moved. All the others leave it out.", "The hull is built from a list of measured and predicted phases of these elements, in the same method. Most of those were relaxed by a learned potential and then loosely by DFT, which in a few left the potential's cell as it was.", "In our tests the cohesive energies of 22 transition metals missed by 0.4 eV per atom on average, and a compound carries its elements' errors in proportion.", "A label such as Te1 counts that element's sites, in the structure's order.", "Our list of phases has no other structure of this formula, so none was compared.", "Its two gaps alone don't show whether spin–orbit coupling has inverted the bands.", "Without spin–orbit coupling, a narrow gap in r²SCAN+rVV10 of a compound of Sb, Te, Hg or Tl can be too wide as well as too narrow."], "caution": "Some of these results are doubtful; see the notes after them.", "structure": {"cell": {"a": 8.29, "b": 4.287, "c": 9.812, "beta": 100.94}, "sites": [["La", "2e", 0.1874, 0.25, 0.267], ["Mg", "2e", 0.6606, 0.25, 0.1538], ["Au", "2e", 0.0791, 0.25, 0.5793], ["Te", "2e", 0.0931, 0.25, 0.8637], ["Te", "2e", 0.5826, 0.25, 0.8524], ["Te", "2e", 0.714, 0.25, 0.4707]], "relaxed_in": "r²SCAN+rVV10", "before_relaxation": {"source": "a calculated one from the Alexandria database", "space_group": "P2_1/m", "cell": {"a": 8.289, "b": 4.301, "c": 10.003, "beta": 100.39}, "sites": [["La", "2e", 0.189, 0.25, 0.2724], ["Mg", "2e", 0.6608, 0.25, 0.154], ["Au", "2e", 0.0808, 0.25, 0.582], ["Te", "2e", 0.089, 0.25, 0.8617], ["Te", "2e", 0.5857, 0.25, 0.855], ["Te", "2e", 0.7105, 0.25, 0.4711]]}}, "values": {"formation_energy_eV_per_atom": -1.097, "energy_above_hull_meV_per_atom": 67, "cohesive_energy_eV_per_atom": 3.99, "band_gap_eV": 0.2, "gap_is_direct": false, "least_direct_gap_eV": 0.26, "density_g_per_cm3": 7.21, "volume_Å3_per_atom": 28.53, "magnetic_order": "none", "formation_energy_with_spin_orbit_eV_per_atom": -1.09, "band_gap_with_spin_orbit_eV": 0.11, "least_direct_gap_with_spin_orbit_eV": 0.17, "dimensions_of_bonding": 3, "is_polar": false, "nearest_neighbours_Å": {"Au–Te": 2.77, "Mg–Te": 2.91, "La–Te": 3.23}, "neighbours": {"La": "7 Te (6 at 3.23 to 3.33 and 1 at 3.89 Å) and 3 Au (1 at 3.35 and 2 at 3.61 Å) [1 more Te at 4.44 Å]", "Mg": "6 Te at 2.91 to 3.06 Å [MgTe₆ octahedron, angles 87 to 95°]", "Au": "4 Te (1 at 2.77, 2 at 2.85 and 1 at 3.01 Å), 2 Au at 2.82 Å and 3 La (1 at 3.35 and 2 at 3.61 Å)", "Te1": "1 Au at 2.77 Å, 2 Mg at 2.99 Å and 3 La (2 at 3.24 and 1 at 3.89 Å)", "Te2": "3 Mg (1 at 2.91 and 2 at 2.93 Å) and 2 La at 3.23 Å", "Te3": "3 Au (2 at 2.85 and 1 at 3.01 Å), 1 Mg at 3.06 Å and 2 La at 3.33 Å"}, "shortest_distances_of_other_pairs_Å": {"Mg–Au": 3.74}, "lowest_mixture_of_other_formulas": [{"formula": "LaTe2", "space_group": "P4bm", "share_of_atoms": 0.5, "formation_energy_eV_per_atom": -1.642, "structure_is_from": "the Materials Project"}, {"formula": "MgTe", "space_group": "P6_3mc", "share_of_atoms": 0.333, "formation_energy_eV_per_atom": -1.029, "structure_is_from": "the Materials Project"}, {"formula": "Au", "share_of_atoms": 0.167}], "energy_above_that_mixture_meV_per_atom": 67}, "notes_on_the_results": {"notes": ["DFT reaches this structure both by itself and after a learned potential has taken the relaxation's first steps. No distortion of lower symmetry was looked for, except any that an order of spins or orbitals brings, so the crystal may be unstable against one.", "With a gap as narrow as this crystal's, r²SCAN+rVV10 can put the wrong valley lowest, as it does in Ge.", "Through its 7 Te, La shares faces with 2 La, edges with 2 La, 4 Mg and 3 Au, and corners with 6 Mg and 3 Au. Through its 6 Te, Mg shares edges with 4 La, 4 Mg and 2 Au, and corners with 6 La and 1 Au. Through its 4 Te, Au shares edges with 3 La, 2 Mg and 2 Au, and corners with 3 La, 1 Mg and 2 Au (Au–Te–Au 98°).", "The formation energy is relative to double hcp La, hcp Mg, fcc Au and trigonal Te.", "No moments survive from a start with parallel spins.", "The band gap is indirect, from Γ to a point near k = (0, 0, 0.33). At their nearest, the two edges' k-points lie 0.22 Å⁻¹ apart. The least direct gap lies at a point near k = (0.01, 0, 0.19). Here k is in the reciprocal axes of the conventional cell."], "on_the_method": {"known_error": "On compounds with a large volume per atom in our tests, it missed measured formation enthalpies by 0.06 eV per atom and volumes by 1.7% on average. Its competing phases and elements may have used any of our builds. Put on one zero, their energies agreed within 0.13 meV per atom in nine of ten, but about one magnetic run in fifty ended in another state."}}, "run_times": {"relaxation_and_ground_state": ["The learned potential PET-MAD, first guess at the structure, which DFT may not use (12 atoms): 19 s on 4 vCPUs (AMD EPYC).", "r²SCAN+rVV10 single point, 5 runs (12 atoms): from 9 s (36 k-points, light settings) to 24 s (30 k-points, spin-polarised) on 4 vCPUs (AMD EPYC), summing to 79 s.", "r²SCAN+rVV10 single point, 3 runs (12 atoms): from 11 s (120 k-points) to 12 s (144 k-points) on 16 vCPUs (AMD EPYC), summing to 35 s.", "r²SCAN+rVV10 relaxation, 2 runs (12 atoms): 13 s (30 k-points, 7 steps) and 30 s (120 k-points, 9 steps) on 16 vCPUs (AMD EPYC).", "r²SCAN+rVV10 single point with band energies, 4 runs (12 atoms, 72 k-points): from 7 s (bands at 12 k-points) to 16 s (bands at 120 k-points) on 16 vCPUs (AMD EPYC), summing to 42 s.", "r²SCAN+rVV10+SOC single point with band energies, 2 runs (12 atoms, 36 k-points): 19 s (with a search for the band edges over many further k-points) and 21 s (bands at 13 k-points) on 16 vCPUs (AMD EPYC).", "Together these used 49 vCPU-minutes."]}}